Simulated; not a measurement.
{"formula": "UCu2P2", "space_group": "P-3m1", "property": "electric field gradients and quadrupole couplings", "method": {"name": "r²SCAN", "program": "dft", "known_error": "In our tests on 74 crystals, none a known magnet or with a U, 83 quadrupole couplings lay typically 10% from the measured ones, but small ones can be far off, and in four salts with nearly degenerate d orbitals Fe's Mössbauer splittings were mostly 1.6 to 3 times too large."}, "notes": ["The gradients are for atoms at rest. Vzz is the tensor's principal value of largest size. A coupling is the size of eQVzz/h, for the isotope's tabulated quadrupole moment Q (Stone, IAEA, INDC(NDS)-0833, 2021).", "Spin–orbit coupling is left out, which can move the gradients at and beside U. In our tests it moved some heavy elements' by next to nothing, and Bi's in Bi₂Se₃ by over half.", "The gradients are those of the magnetic state, whose order, uneven filling of the orbitals or slight distortion can give a site a gradient or an asymmetry that the structure's symmetry forbids. Where it makes a site's atoms differ, the largest is given. An NQR line leaves out the hyperfine field of that order, which would split it.", "The remaining notes are on the crystal's structure and ground state.", "A partly filled 5f shell has several states in r²SCAN, and a calculation can end in one that is up to 0.1 eV per atom above the lowest, with another gap and another ranking of the magnetic orders. In our tests, r²SCAN's volumes for metals with moments on uranium ran from 4% too small to 7% too large.", "DFT can miss strong correlation in the 5f bands of uranium, so the real states at the Fermi level may be quite different.", "r²SCAN can give a metal moments that are too large, or that the real one lacks, and can choose the wrong order."], "caution": "Some of these results are doubtful; see the notes after them.", "structure": {"cell": {"a": 3.893, "c": 6.428}, "sites": [["U", "1a", 0, 0, 0], ["Cu", "2d", "1/3", "2/3", 0.3714], ["P", "2d", "1/3", "2/3", 0.7396]], "relaxed_in": "r²SCAN", "starting_structure": "a calculated one from the Materials Project"}, "values": {"sites": {"U": {"Vzz_1e21_V_per_m2": null}, "Cu": {"Vzz_1e21_V_per_m2": 0.76, "asymmetry": 0.0, "Vzz_axis": "along c (towards a neighbouring P)", "isotope": "63Cu", "quadrupole_coupling_size_MHz": 4.06, "highest_NQR_line_MHz": 2.03}, "P": {"Vzz_1e21_V_per_m2": -0.19, "asymmetry": 0.0}}}, "ground_state": {"method": "r²SCAN", "program": "dft", "energy_above_hull_meV_per_atom": 0, "magnetic_order": "antiferromagnetic"}, "notes_on_the_results": {"notes": ["In 10²¹ V/m², Vzz comes out as +5.48 (asymmetry 0.00) at U. That isn't given as a value, since the f shell may be partly filled, and this calculation can't be relied on for which of its orbitals are filled.", "By Löwdin's projections, Cu's d orbitals hold 9.70 electrons, and dxy + dx²−y² − (dxz + dyz)/2 − dz² is +0.03, with z along the axis of Vzz. These counts move charge from anions to cations, so they compare only between sites with like neighbours, and to about 0.03 electron. A positive imbalance makes Vzz more positive, but uneven p orbitals, which aren't counted, often outweigh it.", "At P, a coarser mesh of k-points may change the gradient by up to a quarter, or by 0.04 × 10²¹ V/m² where it is small.", "The remaining notes are on the crystal's structure and ground state.", "The ground state's moments on uranium are the spins alone, without the orbital moments that spin–orbit coupling brings. The real moments on uranium, and their order, may be quite different, and in many such metals they vanish."]}, "run_times": {"this_property": ["r²SCAN single point with electric field gradients, 2 runs (10 atoms, spin-polarised): 51 s (1,280 k-points) and 83 s (3,024 k-points) on 16 vCPUs (AMD EPYC).", "r²SCAN single point (10 atoms, 676 k-points, spin-polarised): 25 s on 16 vCPUs (AMD EPYC).", "Together these used 42 vCPU-minutes."]}}